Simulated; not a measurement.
{"formula": "Ca2Ru2GeSi", "space_group": "P4mm", "property": "band gap", "method": {"name": "HSE06, without phonons or spin–orbit coupling", "program": "dft", "known_error": "In our tests HSE06 closed several narrow gaps, of up to 0.3 eV, and an optical one of 0.75 eV. A zero can also be false where the real crystal has a lower symmetry."}, "structure": {"cell": {"a": 4.282, "c": 6.645}, "sites": [["Ca", "1a", 0, 0, 0], ["Ca", "1b", 0.5, 0.5, 0.3661], ["Ru", "2c", 0.5, 0, 0.6868], ["Ge", "1a", 0, 0, 0.4971], ["Si", "1b", 0.5, 0.5, 0.8485]], "relaxed_in": "r²SCAN", "starting_structure": "a calculated one from the Open Quantum Materials Database"}, "values": {"band_gap_eV": 0.0}, "ground_state": {"method": "r²SCAN", "program": "dft", "energy_above_hull_meV_per_atom": 0, "band_gap_eV": 0.0, "magnetic_order": "none"}, "run_times": {"this_property": ["HSE06 single point with band energies (6 atoms, 128 k-points, bands at 3 k-points): 20 s on 16 vCPUs (AMD EPYC)."]}}